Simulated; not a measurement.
{"material": "amorphous Sb₁₉Ge₁₂Te₆₉", "family": "selector and phase-change alloys", "design": {"base": "Te", "second": "Sb", "second_percent": 19, "third": "Ge", "third_percent": 12, "fourth": null, "fourth_percent": 0}, "nominal_atomic_percent": {"Ge": 12.0, "Sb": 19.0, "Te": 69.0}, "method": "One cell of this glass, which learned potentials quenched from the melt and DFT then relaxed. One cell's values scatter about the glass's. The melts were cooled under a load, which was chosen to bring six trial glasses near their measured densities. So fast a quench leaves more disorder than a real glass has, and the composition may really crystallise or unmix. VASP then calculated the cells in r²SCAN+rVV10 at one k-point, without spin. A cell counts as relaxed if no force is over 0.15 eV/Å. A learned potential proposes how the ions follow a strain or a field, and directions in which it slides are pinned. That can leave one cell's modulus a fifth too high. The moduli are Voigt's averages, an upper bound. Neighbours are counted within 0.4 Å of the sum of their covalent radii but not across four-membered rings, and their means are over the atoms. The mean bond length averages each kind of bond's median. The formation energy is from the elements' crystals and molecules, whose runs had their own cutoff and k-meshes, with no correction. The electrons' responses are plain r²SCAN's. The spectrum is of independent electrons on a finer mesh, with the empty bands raised by HSE06's shift. Tauc's line is fitted where α is 100,000 to 400,000 per cm. The index is at 1550 nm, from that spectrum alone. The index leaves out the defects' absorption, below the Tauc gap or under 0.25 eV in r²SCAN. A nearly gapless cell's index can be a fifth from the others'.", "check_against_measurements": {"summary": "Against measurements on chalcogenide films and glasses, this method's mean error, and its root-mean-square error in a change, were: density 3% low and 4% (32 cases, and 1 with no value); Young's modulus 14% low and 20% (32 cases); index 7% high and 11% (18 cases); dielectric constant κ 4% high and 24% (8 cases, and 2 with no value); Tauc gap 22% low and 29% (27 cases). Over amorphous materials of all sorts, they were 1% high and 2% for 50 bond lengths, and 1% high and 13% for 53 coordination numbers. Between like materials the Tauc gap did no better than predicting no change. There were too few cases to judge dielectric constant κ. No formation energy or thermal conductivity was compared.", "properties": {"density": {"bar": "met", "least_change_taken_as_resolved": "10%"}, "Young's modulus": {"bar": "missed, with an error in a change of 20%, against a bar of 13% and 44% for predicting no change", "least_change_taken_as_resolved": "22%"}, "refractive index": {"bar": "missed, with an error in a change of 11%, against a bar of 3.5% and 22% for predicting no change", "least_change_taken_as_resolved": "13%"}, "mean bond length": {"bar": "missed, with an error in a change of 2.7% among films, against a bar of 2% and 22% for predicting no change", "least_change_taken_as_resolved": "4%"}, "mean coordination number": {"bar": "missed, with an error in a change of 13% (15% among films), against a bar of 10% and 69% for predicting no change", "least_change_taken_as_resolved": "17%"}}, "failed": {"Tauc gap, between like materials": "an error in a change of 29%, against a bar of 9% and 24% for predicting no change"}}, "atoms_in_the_cell": {"Ge": 12, "Sb": 18, "Te": 67}, "density_g_per_cm3": 5.581, "youngs_modulus_gpa": 18.767, "mean_coordination": 2.619, "mean_bond_length_angstrom": 2.784, "formation_energy_ev_per_atom": 0.036, "bulk_modulus_gpa": 15.8, "shear_modulus_gpa": 7.207, "failures": [], "structure_from_the_learned_potential": {"cubic_cell_side_angstrom": 14.89, "positions_angstrom": {"Ge": [[6.858, 7.894, 1.627], [4.516, 13.964, 8.342], [1.892, 12.34, 2.762], [14.088, 11.215, 5.135], [11.284, 11.748, 7.47], [14.762, 3.996, 14.86], [5.916, 11.55, 14.212], [5.35, 3.401, 12.713], [5.684, 1.849, 6.392], [6.834, 6.313, 8.94], [10.001, 13.125, 0.103], [14.003, 9.593, 12.438]], "Sb": [[12.787, 3.24, 6.914], [2.981, 0.159, 0.79], [3.158, 8.027, 2.873], [3.498, 4.108, 1.029], [12.207, 4.185, 11.139], [6.968, 5.253, 1.341], [10.886, 4.293, 1.936], [8.785, 1.368, 5.965], [0.697, 3.443, 3.765], [9.517, 8.711, 9.267], [13.986, 7.608, 6.255], [5.425, 11.414, 10.813], [7.239, 14.801, 2.453], [2.118, 1.776, 7.437], [8.876, 2.103, 13.848], [10.272, 8.18, 2.801], [3.767, 7.565, 10.835], [3.941, 7.596, 6.884]], "Te": [[13.049, 5.237, 4.907], [9.382, 4.95, 14.435], [7.684, 12.034, 1.337], [13.7, 10.774, 7.687], [3.798, 3.651, 6.011], [7.079, 8.543, 4.209], [5.982, 1.897, 14.763], [0.758, 14.857, 9.712], [7.798, 6.297, 11.369], [8.783, 14.024, 12.444], [7.916, 4.693, 7.241], [1.729, 2.412, 13.923], [1.661, 6.406, 5.664], [4.375, 5.419, 9.06], [9.768, 0.864, 1.45], [7.447, 10.147, 12.348], [1.473, 8.541, 13.035], [0.107, 13.192, 13.276], [14.612, 2.788, 10.681], [2.487, 12.713, 9.351], [6.58, 12.415, 8.428], [13.821, 9.033, 3.756], [12.735, 13.182, 3.954], [13.243, 5.554, 13.418], [8.865, 0.547, 9.821], [12.937, 10.26, 14.74], [2.333, 11.748, 14.031], [2.496, 9.085, 8.751], [8.252, 13.734, 4.852], [5.307, 1.391, 9.374], [11.626, 14.256, 6.848], [11.561, 0.542, 9.405], [9.954, 10.61, 5.588], [7.081, 2.585, 4.047], [11.747, 14.157, 12.785], [4.698, 5.647, 3.333], [0.699, 4.233, 8.49], [12.4, 6.702, 1.652], [14.824, 1.312, 5.63], [9.911, 11.469, 9.625], [1.18, 5.75, 1.444], [8.957, 5.711, 3.591], [4.942, 5.771, 13.792], [10.557, 8.078, 6.679], [10.823, 10.976, 13.141], [7.528, 3.544, 11.182], [10.884, 11.835, 2.367], [6.784, 8.832, 8.271], [11.959, 2.014, 13.364], [1.686, 11.895, 5.312], [3.4, 2.155, 11.382], [4.585, 9.818, 4.653], [10.535, 5.23, 8.222], [13.693, 2.473, 1.835], [14.342, 11.767, 10.99], [8.981, 8.696, 0.353], [13.358, 6.466, 9.48], [11.233, 2.144, 4.69], [1.213, 10.252, 1.293], [0.438, 14.25, 1.782], [4.366, 12.912, 2.289], [12.045, 8.188, 11.302], [4.674, 8.864, 0.618], [5.672, 13.734, 12.47], [4.027, 14.628, 5.865], [3.174, 1.884, 3.042], [1.548, 6.094, 11.75]]}}, "structure_relaxed_by_dft": {"cubic_cell_side_angstrom": 15.118, "positions_angstrom": {"Ge": [[6.998, 8.082, 1.819], [4.576, 14.171, 8.465], [2.048, 12.416, 2.901], [14.397, 11.297, 5.253], [11.454, 12.012, 7.43], [15.021, 3.831, 15.112], [6.299, 11.535, 14.055], [5.397, 3.496, 12.885], [5.9, 1.878, 6.814], [6.801, 6.439, 9.078], [10.618, 13.013, 0.237], [14.107, 9.637, 12.706]], "Sb": [[13.097, 3.249, 6.811], [3.115, 0.046, 0.988], [3.235, 8.067, 2.799], [3.615, 4.104, 0.956], [12.354, 4.071, 11.349], [7.084, 5.433, 1.307], [11.181, 4.563, 1.472], [9.112, 1.531, 6.125], [0.811, 3.538, 3.738], [9.679, 8.913, 9.315], [14.361, 7.598, 6.361], [5.659, 11.214, 10.5], [7.357, 0.503, 2.644], [2.141, 1.999, 7.662], [8.942, 2.282, 14.05], [10.591, 8.141, 3.084], [3.631, 7.908, 10.981], [3.952, 7.59, 6.961]], "Te": [[13.287, 5.343, 4.896], [9.427, 5.199, 14.439], [7.952, 13.127, 0.392], [13.8, 10.903, 7.754], [4.121, 3.827, 6.465], [7.045, 8.492, 4.458], [6.047, 1.953, 14.913], [0.87, 15.065, 9.806], [7.756, 6.427, 11.488], [8.421, 14.339, 12.525], [7.95, 4.905, 7.322], [1.742, 2.258, 14.131], [1.726, 6.333, 5.727], [4.283, 5.661, 9.32], [9.841, 1.296, 1.487], [7.792, 10.256, 12.139], [0.957, 8.242, 13.694], [0.458, 13.231, 13.302], [14.815, 2.828, 10.772], [2.575, 12.879, 9.459], [6.616, 12.583, 8.212], [14.078, 9.084, 3.927], [13.01, 13.266, 4.105], [13.318, 5.332, 13.749], [8.797, 0.546, 9.944], [13.15, 10.527, 14.975], [2.535, 11.878, 14.357], [2.503, 9.253, 8.708], [8.495, 14.22, 4.834], [5.415, 1.284, 9.669], [11.786, 14.595, 7.056], [11.559, 0.361, 9.69], [10.012, 10.813, 5.62], [7.214, 2.79, 4.344], [11.523, 14.376, 13.156], [4.765, 5.663, 3.247], [0.59, 4.456, 8.658], [12.57, 7.045, 1.401], [0.009, 1.443, 5.736], [10.105, 11.687, 9.611], [1.213, 5.669, 1.417], [9.295, 5.591, 3.47], [5.008, 5.877, 14.006], [10.712, 8.095, 6.768], [10.855, 11.064, 13.507], [7.531, 3.666, 11.281], [10.999, 11.815, 2.863], [6.882, 8.957, 8.322], [12.087, 1.965, 13.652], [1.787, 11.954, 5.449], [3.421, 2.156, 11.641], [4.584, 9.785, 4.783], [10.578, 5.569, 8.356], [13.995, 2.411, 1.981], [14.704, 11.699, 11.161], [9.136, 9.205, 0.877], [13.28, 6.572, 9.821], [11.451, 2.22, 4.624], [1.312, 10.38, 1.362], [0.592, 14.369, 2.026], [4.513, 13.071, 2.503], [12.05, 8.22, 11.751], [4.87, 9.131, 0.739], [5.546, 13.556, 12.295], [4.0, 15.114, 6.086], [3.297, 1.983, 3.117], [1.459, 6.339, 11.791]]}}, "run_times": ["melt and quench on a learned NEP in LAMMPS, and an anneal on PET-MAD-S 1.6, 6 runs (97 to 103 atoms): 830 to 1,887 s each on 4 vCPUs (AMD EPYC).", "r²SCAN+rVV10 relaxation in VASP, 5 runs (97 to 103 atoms): 1,027 to 2,447 s each on 16 vCPUs (AMD EPYC, Intel Xeon).", "r²SCAN response to a field in VASP, with no result, 3 runs: 108 to 10,735 s each on 16 vCPUs (AMD EPYC).", "r²SCAN+rVV10 elastic constants in VASP, 5 runs (97 to 103 atoms): 1,108 to 2,294 s each on 16 vCPUs (AMD EPYC).", "HSE06 levels in VASP, 4 runs (97 to 103 atoms): 157 to 305 s each on 16 vCPUs (AMD EPYC, Intel Xeon).", "r²SCAN optical spectrum in VASP, 4 runs (97 to 103 atoms): 774 to 1,139 s each on 16 vCPUs (AMD EPYC).", "r²SCAN response to a field in VASP (97 atoms): 5,349 s on 16 vCPUs (AMD EPYC).", "r²SCAN+rVV10 force constants in VASP (97 atoms): 579 s on 16 vCPUs (AMD EPYC)."]}